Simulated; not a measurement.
{"formula": "Tl2Cr3S6", "space_group": "C2/m", "property": "band gap", "method": {"name": "HSE06, without phonons or spin–orbit coupling", "program": "dft", "known_error": "In our tests HSE06 left no gap in two magnets that are measured to have one of about 1 eV or more."}, "notes": ["The calculation keeps the crystal's symmetry, so it could miss a gap that needs orbitals or charges to order, or atoms to pair.", "The remaining notes are on the crystal's structure and ground state.", "Without a U, r²SCAN can turn an insulating sulfide or selenide with moments into a metal, as r²SCAN did GaV₄S₈ in our tests, though most such metals had no gap in HSE06 either.", "r²SCAN can give a metal moments that are too large, or that the real one lacks, and can choose the wrong order."], "values": {"band_gap_eV": 0.0}, "structure": {"cell": {"a": 6.131, "b": 10.646, "c": 7.482, "beta": 106.28}, "sites": [["Tl", "4g", 0, 0.1651, 0], ["Cr", "2c", 0, 0, 0.5], ["Cr", "4h", 0, 0.3299, 0.5], ["S", "4i", 0.2731, 0, 0.3237], ["S", "8j", 0.2277, 0.1667, 0.6787]], "relaxed_in": "r²SCAN", "starting_structure": "a calculated one from the Alexandria database"}, "ground_state": {"method": "r²SCAN", "program": "dft", "energy_above_hull_meV_per_atom": 14, "band_gap_eV": 0.0, "band_gap_with_spin_orbit_eV": 0.0, "magnetic_order": "ferromagnetic"}, "notes_on_the_results": {"notes": ["Neither spin has a gap at the Fermi level in HSE06."]}, "run_times": {"this_property": ["HSE06 single point with band energies, 2 runs (11 atoms, 80 k-points, bands at 9 k-points, spin-polarised): 76 s to 2.2 min each on 16 vCPUs (Intel Xeon).", "PBEsol+U single point, 6 runs (11 atoms, 12 k-points, spin-polarised): 10 to 21 s each on 4 vCPUs (Intel Xeon), summing to 95 s.", "PBEsol+U search for the lowest filling of the orbitals (11 atoms, 12 k-points, spin-polarised, light settings): 15 s on 4 vCPUs (Intel Xeon).", "Together these used 62 vCPU-minutes."]}}